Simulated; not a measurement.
{"subject": "Segregation of Mg in place of Al to the Σ3 (112)[1-10] symmetric tilt boundary of NiAl (CsCl type)", "series": ["Guests in place of Al at the Σ3 (112)[1-10] symmetric tilt boundary of NiAl (CsCl type), in which the guest changes", "Mg in place of Al at the grain boundaries of NiAl (CsCl type), in which the boundary changes"], "method": "Plane-wave PAW r²SCAN, at a cutoff of 480 eV, with no spin–orbit coupling, zero-point energy or entropy. The periodic cell has 176 sites and one guest for every 0.80 nm² of the boundary, 9.5 Å from its images. Its size is fixed, and its second boundary, whose atoms are held, is 13.0 Å away. The learned potential PET-MAD proposed forms at the boundary from 33 starts. r²SCAN relaxed 4 of those forms, mostly the likeliest to be lowest. The perfect crystal, in a cell of 128 sites, was searched likewise. Throughout, the perfect crystal included, the guest replaces one Al atom. It may prefer another sort of site, which isn't compared here. A guest beside a vacancy wasn't tried, and a large one may lie lower there. Relaxations ran to 0.015 eV/Å, looser than the program's default, on 5 k-points with a Gaussian smearing of 0.25 eV. Each energy is a single point on 29 k-points, at a smearing of 0.15 eV, with a search for lower electronic states, extrapolated to no smearing. In those the program solves a few k-points and interpolates to the rest, which isn't its default, and the search's trials take a coarser mesh. The other cells' meshes are about as dense. The other methods are such single points on r²SCAN's lowest structures, scaled to their own volume of NiAl: PBEsol (360 eV, lengths × 0.9993) and RPBE (360 eV, lengths × 1.0186). Neighbours are an element's atoms up to 1.25 times as far as its nearest. A Bader charge is left out where the program warned that the basins are ill-defined. A segregation energy is a form's energy less that of the guest's lowest form in the perfect crystal, so a negative one means that the boundary binds it. Whether the guest would dissolve or precipitate isn't tested.", "known_errors": "In our tests on 6 cases in conducting compounds, twice the area moved the lowest segregation energy by 0.03 eV on average (3% of the mean size, and at most 0.05 eV), and the change in the work of separation by 0.02 eV on average (2% of the mean size, and at most 0.03 eV). Harder searches on other potentials found a form over 0.05 eV lower, in the bulk or at the boundary, in 1 of 20 random cases, and on the faces in 1 of 20. The wider cells were of NiAl, RuAl and TiN, the searches were in those, ZrN and TaN, and neither had a silicide or an antisite.", "lab_check": "Too few measurements could be compared to pass or fail our segregation energies in conducting compounds. Against the only one, a loosely measured free energy in NiAl, r²SCAN bound the guest too strongly, by 438% of the measured size.", "clean_boundary": {"method": "r²SCAN", "crystal": "CsCl type", "sigma": 3, "disorientation_deg": 60.0, "energy_J_m2": 0.427, "excess_volume_A": 0.12, "work_of_separation_J_m2": 3.9, "roomiest_hole_radius_A": 1.81, "roomiest_hole_radius_in_the_bulk_A": 1.6, "repeat_in_coincidence_cells": 1, "found_by": "A search of 1,011 trials on interatomic potentials, ranked by the learned PET-MAD, varied the grains' slide, the boundary's number of atoms and its repeat, at the crystal's composition. r²SCAN relaxed the lowest candidates, and this is the lowest of those that ended soundly, or the simplest that ties with it."}, "in_the_perfect_crystal": [{"form": "in place of Al", "r²SCAN": {"site_without_the_guest": {"neighbours": "8 Ni at a mean 2.48 Å and 6 Al at a mean 2.86 Å", "Voronoi_volume_A3": 11.7}, "guest_to_neighbours_A": {"Ni": [2.55, 2.55, 2.55, 2.55, 2.55, 2.55, 2.55, 2.55], "Al": [2.86, 2.86, 2.86, 2.86, 2.86, 2.86]}, "guest_Voronoi_volume_A3": 12.4, "largest_move_of_the_host_A": 0.07, "guest_Bader_charge_e": 1.6}}], "at_the_boundary": [{"form": "in place of Al, 1.3 Å from the plane", "such_places_per_nm2": 9.96, "r²SCAN": {"site_without_the_guest": {"neighbours": "7 Ni at a mean 2.48 Å and 6 Al at a mean 2.82 Å", "Voronoi_volume_A3": 12.1}, "guest_to_neighbours_A": {"Ni": [2.51, 2.51, 2.52, 2.52, 2.58, 2.63, 2.63], "Al": [2.62, 2.82, 2.84, 2.84, 2.89, 2.89]}, "guest_Voronoi_volume_A3": 12.9, "largest_move_of_the_host_A": 0.1, "guest_Bader_charge_e": 1.58, "segregation_energy_eV": -0.11}}, {"form": "in place of Al, on the plane (the roomiest site)", "such_places_per_nm2": 4.98, "r²SCAN": {"site_without_the_guest": {"neighbours": "8 Ni at a mean 2.51 Å and 6 Al at a mean 2.91 Å", "Voronoi_volume_A3": 12.3}, "guest_to_neighbours_A": {"Ni": [2.54, 2.54, 2.58, 2.58, 2.6, 2.6, 2.6, 2.6], "Al": [2.9, 2.9, 2.91, 2.91, 2.91, 2.91]}, "guest_Voronoi_volume_A3": 13.0, "largest_move_of_the_host_A": 0.09, "segregation_energy_eV": -0.08}}, {"form": "in place of Al, 2.4 Å from the plane (the tightest site)", "such_places_per_nm2": 9.96, "r²SCAN": {"site_without_the_guest": {"neighbours": "8 Ni at a mean 2.48 Å and 6 Al at a mean 2.86 Å", "Voronoi_volume_A3": 11.7}, "guest_to_neighbours_A": {"Ni": [2.52, 2.52, 2.53, 2.55, 2.56, 2.56, 2.56, 2.58], "Al": [2.83, 2.83, 2.86, 2.86, 2.87, 2.9]}, "guest_Voronoi_volume_A3": 12.4, "largest_move_of_the_host_A": 0.07, "segregation_energy_eV": 0.0}}, {"form": "in place of Al, 3.6 Å from the plane", "such_places_per_nm2": 9.96, "r²SCAN": {"site_without_the_guest": {"neighbours": "8 Ni at a mean 2.48 Å and 6 Al at a mean 2.86 Å", "Voronoi_volume_A3": 11.7}, "guest_to_neighbours_A": {"Ni": [2.52, 2.54, 2.54, 2.55, 2.55, 2.55, 2.56, 2.56], "Al": [2.8, 2.86, 2.86, 2.86, 2.86, 2.86]}, "guest_Voronoi_volume_A3": 12.4, "largest_move_of_the_host_A": 0.09, "segregation_energy_eV": 0.01}}], "lowest_form": {"segregation_energy_eV": {"r²SCAN": -0.11, "PBEsol": -0.1, "RPBE": -0.08}, "agreement": "The methods agree on the sign. In r²SCAN, PBEsol and RPBE the boundary binds the guest. They span 0.03 eV, or 27% of the largest."}, "cohesion": {"method": "The cell is parted at a weak cut, though not the weakest, by 13 Å of vacuum, with a dipole correction, and relaxed. The change in the work of separation is the guest's energy on the faces less that in its lowest form at the boundary (Rice and Wang's measure), so a positive one strengthens it and a negative one embrittles it. This is ideal brittle parting, with no plasticity, and it matters only as far as the guest gathers there. r²SCAN relaxed 3 of the potential's forms on the faces.", "lab_check": "Too few measurements could be compared to pass or fail our changes to cohesion in conducting compounds. r²SCAN had the right sign for 0 of 2 guests that mechanical tests find to strengthen NiAl's boundaries, or for 2 of 2 with the guest left where the cut finds it. No other compound was checked.", "with_the_guest_in_its_lowest_form_on_or_just_under_either_face": {"form": "in place of Al, 0.3 Å beyond the outermost plane of a face that ends in Al and Ni", "r²SCAN": {"site_without_the_guest": {"neighbours": "5 Ni at a mean 2.47 Å and 3 Al at a mean 2.81 Å"}, "guest_to_neighbours_A": {"Ni": [2.56, 2.63, 2.63, 2.65, 2.68], "Al": [2.92, 2.92, 3.09]}, "largest_move_of_the_host_A": 0.1, "guest_Bader_charge_e": 1.48, "change_in_work_function_eV": -0.3, "segregation_energy_eV": -0.8}, "change_in_work_of_separation_eV_per_guest": {"r²SCAN": -0.7, "PBEsol": -0.71, "RPBE": -0.61}, "at_this_coverage": {"r²SCAN": {"J_m2": -0.14, "percent_of_the_clean_work": -3.6}}, "agreement": "The methods agree on the sign. In r²SCAN, PBEsol and RPBE it lowers the work of this parting, which may not be the easiest. They span 0.10 eV, or 14% of the largest."}, "with_the_guest_left_where_that_cut_finds_it": "the same form"}, "structure": {"about": "The lowest form at the boundary, relaxed in r²SCAN, in Å, from the guest outwards. The boundary is normal to z.", "cell": [[8.1, 4.96, 0.0], [-8.1, 4.96, 0.0], [0.0, 0.0, 25.951]], "atoms": "Mg 0.00 0.00 0.00; Ni -2.08 0.85 -1.13; Ni 2.08 0.85 -1.13; Ni 0.00 -0.87 -2.37; Ni 0.00 -2.52 -0.01; Ni 0.00 2.58 0.01; Al 0.00 -0.05 2.61; Ni 2.10 -0.88 1.31; Ni -2.10 -0.88 1.31; Al 0.00 1.64 -2.29; Al -2.02 -1.66 -1.12; Al 2.02 -1.66 -1.12; Al 2.04 1.62 1.25; Al -2.04 1.62 1.25; Ni 0.00 2.45 2.50; Ni 0.00 -2.47 2.51; Al -2.03 -0.02 -3.47; Al 2.03 -0.02 -3.47; Al -2.03 3.30 -1.13; Al 2.03 3.30 -1.13; Al 0.00 -3.32 -2.31; Al 4.05 -0.01 -0.04; Al -4.05 -0.01 -0.04; Al -2.02 -3.33 1.26; Al 2.02 -3.33 1.26; Ni 2.04 0.81 3.62; Ni -2.04 0.81 3.62; Al 2.03 -1.69 3.66; Al -2.03 -1.69 3.66; Ni 0.00 0.79 -4.62; Ni -2.03 2.46 -3.47; Ni 2.03 2.46 -3.47; Ni 0.00 4.11 -2.32; Ni -4.05 -2.45 0.00; Ni 4.05 -2.45 0.00; Ni 2.02 -2.50 -3.48; Ni -2.02 -2.50 -3.48; Ni -4.05 -0.84 -2.32; Ni 4.05 -0.84 -2.32; Al 4.07 -0.03 2.58; Al -4.07 -0.03 2.58; Ni 0.00 -0.89 4.87; Al 0.00 -4.96 -0.05; Al -4.06 1.65 -2.31; Al 0.00 -1.68 -4.66; Al 4.07 1.65 -2.31; Al 0.00 1.62 4.83; Al 2.02 3.27 3.64; Al -2.02 3.27 3.64; Ni 4.05 -2.48 2.53; Ni -4.05 -2.48 2.53; Al 0.00 4.92 2.56; Al 0.00 3.28 -4.65; Al 0.00 -3.34 4.82; Ni -4.05 0.80 -4.63; Ni 4.05 0.80 -4.63; Ni -6.07 0.83 -1.10; Ni 6.07 0.83 -1.10; Ni 0.00 -4.17 -4.62; Ni -2.03 -0.83 -5.84; Ni 2.03 -0.83 -5.84; Ni 6.08 -0.86 1.26; Ni -6.08 -0.86 1.26; Al 2.03 -0.04 5.99; Al -2.03 -0.04 5.99; Ni 0.00 4.08 4.84; Al -2.03 1.64 -5.80; Al 2.03 1.64 -5.80; Ni 4.05 -0.88 4.85; Ni -4.06 -0.88 4.85; Al -4.05 -1.67 -4.65; Al 4.05 -1.67 -4.65; Al 4.05 1.62 4.83; Al -4.05 1.62 4.83; Ni -2.02 2.44 6.00; Ni 2.03 2.44 6.00; Ni -2.02 -2.52 6.01; Ni 2.02 -2.53 6.01; Al 2.02 -3.32 -5.81; Al -2.02 -3.32 -5.81; Al 0.00 -0.02 -6.99; Al -6.08 -0.02 -3.47; Al 6.08 -0.02 -3.47; Ni 6.08 0.80 3.62; Ni -6.09 0.80 3.62; Ni 0.00 0.78 7.15; Al 0.00 -1.69 7.19; Ni 0.00 2.47 -6.98; Ni 0.00 -2.49 -6.99; Al 0.00 3.27 7.17; Al -4.05 -0.01 -6.99; Al 4.05 -0.01 -6.99; Ni 4.05 0.78 7.15; Ni -4.05 0.78 7.15; Ni 0.00 -4.18 7.15; Al 4.05 -1.69 7.18; Al -4.05 -1.69 7.18; Ni -2.03 0.82 -8.13; Ni 2.03 0.82 -8.13; Ni 4.05 2.47 -6.98; Ni -4.05 2.47 -6.98; Ni -6.08 -0.83 -5.83; Ni 6.08 -0.83 -5.83; Al 6.08 -0.04 5.99; Al -6.08 -0.04 5.99; Al 0.00 4.94 -6.99; Al 2.03 -1.68 -8.15; Al -2.03 -1.68 -8.15; Ni 2.03 -0.84 8.36; Ni -2.03 -0.84 8.36; Al 2.03 1.63 8.33; Al -2.03 1.63 8.33; Al 2.02 3.28 -8.15; Al -2.02 3.28 -8.15; Al 2.02 -3.33 8.33; Al -2.03 -3.33 8.33; Ni 0.00 -0.86 -9.36; Al 0.00 1.63 -9.33; Al 0.00 -0.03 9.52; Ni 0.00 2.46 9.50; Ni 0.00 -2.50 9.51; Al 0.00 -3.33 -9.33; Ni -6.08 0.82 -8.13; Ni 6.08 0.82 -8.13; Ni 0.00 4.10 -9.36; Ni 4.05 -0.86 -9.36; Ni -4.05 -0.86 -9.36; Al 4.05 1.63 -9.33; Al -4.05 1.63 -9.33; Al 4.05 -0.03 9.52; Al -4.05 -0.03 9.52; Ni 6.08 -0.84 8.36; Ni -6.08 -0.84 8.36; Al -2.02 -0.03 -10.41; Al 2.02 -0.03 -10.41; Ni 4.05 2.46 9.51; Ni -4.05 2.46 9.51; Al 0.00 4.93 9.52; Ni 2.03 0.81 10.66; Ni -2.03 0.81 10.66; Ni -2.02 2.42 -10.45; Ni 2.02 2.42 -10.45; Ni 2.02 -2.54 -10.45; Ni -2.03 -2.54 -10.45; Al 2.03 -1.68 10.68; Al -2.03 -1.68 10.68; Al -2.02 3.28 10.68; Al 2.02 3.28 10.68; Ni 0.00 0.81 -11.71; Al 0.00 -1.67 -11.71; Ni 0.00 -0.86 11.89; Al 0.00 1.63 11.85; Al 6.07 -0.03 -10.41; Al -6.08 -0.03 -10.41; Al 0.00 3.29 -11.71; Ni -6.08 0.81 10.66; Ni 6.08 0.81 10.66; Al 0.00 -3.33 11.86; Ni 4.05 0.81 -11.71; Ni -4.05 0.81 -11.71; Ni 0.00 -4.15 -11.71; Al 4.05 -1.67 -11.71; Al -4.05 -1.67 -11.71; Ni 0.00 4.10 11.89; Ni 4.05 -0.86 11.89; Ni -4.05 -0.86 11.89; Al 4.05 1.63 11.86; Al -4.05 1.63 11.86; Al -2.02 -0.03 12.93; Al 2.02 -0.03 12.93; Ni -2.02 2.42 -12.97; Ni 2.02 2.42 -12.97; Ni 2.02 -2.54 -12.97; Ni -2.03 -2.54 -12.97; Al 6.07 -0.03 12.93; Al -6.08 -0.03 12.93"}, "run_times": ["relaxations with the learned potential PET-MAD, which propose the guest's sites, 3 runs (128 to 176 atoms): 47 to 155 s each on 16 vCPUs (AMD EPYC, Intel Xeon).", "r²SCAN relaxation, 9 runs (128 to 176 atoms): 86 to 403 s each on 8 vCPUs (AMD EPYC).", "r²SCAN single point, with a search for lower electronic states, in the DFT code, 8 runs (128 to 176 atoms): 30 to 78 s each on one H200.", "PBEsol stresses of the perfect crystal, for its lattice, in the DFT code (2 atoms): 5 s on 16 vCPUs (AMD EPYC).", "PBEsol single point, with a search for lower electronic states, in the DFT code, 2 runs (128 to 176 atoms): 20 to 33 s each on one H200.", "PBEsol single point, with a search for lower electronic states, in the DFT code, 3 runs (128 to 176 atoms): 56 to 456 s each on 16 vCPUs (AMD EPYC).", "RPBE stresses of the perfect crystal, for its lattice, in the DFT code (2 atoms): 7 s on 16 vCPUs (AMD EPYC).", "RPBE single point, with a search for lower electronic states, in the DFT code (128 atoms): 17 s on one H200.", "RPBE single point, with a search for lower electronic states, in the DFT code, 3 runs (128 to 176 atoms): 88 to 394 s each on 16 vCPUs (AMD EPYC).", "r²SCAN single point, with a search for lower electronic states, in the DFT code (176 atoms): 50 s on one H100.", "RPBE single point, with a search for lower electronic states, in the DFT code, 2 runs (176 atoms): 24 to 36 s each on one H100.", "r²SCAN relaxation (176 atoms): 12 s on one H100.", "r²SCAN relaxation, 3 runs (176 atoms): 12 to 18 s each on one H200.", "PBEsol single point, with a search for lower electronic states, in the DFT code (176 atoms): 32 s on one H100."]}